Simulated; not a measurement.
{"formula": "SbTe", "space_group": "P-3m1", "property": "phonon spectrum", "method": {"name": "harmonic phonons by finite displacements in r²SCAN+rVV10", "program": "The DFT code for the forces and phonopy 4.13 for the interpolation, with our own scripts for the force constants and sums", "known_error": "In our tests on crystals that r²SCAN makes metals without moments, the entropy at 298 K was typically 2% from the measured one and at worst 13% too low (13 crystals), the highest optical frequency at Γ, without any longitudinal shift, typically 4% and at worst 14% (14), and the zone's boundary wasn't tested."}, "notes": ["The force constants are from frozen waves at 4 distinct wavevectors, on a superlattice that is at least 8 Å across. One 10.5 Å across wasn't run, since it might have passed our limits on one calculation's memory, time or number of runs. The softest waves were calculated again with more k-points.", "The electrons are smeared by 0.15 eV, which weakens any anomaly that comes from the Fermi surface.", "The sums over the modes are given whether or not the crystal survives to each temperature, and leave out anharmonicity, thermal expansion and the electrons' part.", "The k-points can move a metal's low modes far: in our tests a denser mesh raised one by half in one metal, and made a large imaginary one real in another.", "An instability that the Fermi surface causes between the calculated wavevectors could be missed, as could a weak one to a uniform strain.", "The Debye temperature is that of a Debye spectrum with the same mean frequency, and can lie far from the usual one, which rests on the sound waves.", "The dispersion's lines are in the reciprocal axes of the conventional cell, and run from Γ up to the wave that doubles the primitive cell. A point with * is interpolated, which is least sure for the lowest branches, and can make a real mode imaginary. On a superlattice under 10 Å across, a low mode with * can be off by half or more, as one was in our test of HfVGe.", "The values leave out spin–orbit coupling."], "caution": "Some of these results are doubtful; see the notes after them.", "structure": {"cell": {"a": 4.296, "c": 24.32}, "sites": [["Sb", "2c", 0, 0, 0.1301], ["Sb", "2d", "1/3", "2/3", 0.2919], ["Sb", "2d", "1/3", "2/3", 0.5315], ["Te", "2c", 0, 0, 0.3619], ["Te", "2d", "1/3", "2/3", 0.0607], ["Te", "2d", "1/3", "2/3", 0.7888]], "relaxed_in": "r²SCAN+rVV10", "starting_structure": "a calculated one from the Materials Project"}, "values": {"has_imaginary_modes": false, "highest_frequency_cm-1": 179, "optical_frequencies_at_gamma_cm-1": [16, 16, 24, 29, 29, 35, 46, 46, 47, 47, 65, 68, 75, 75, 89, 89, 102, 102, 102, 102, 110, 110, 110, 110, 112, 116, 152, 152, 152, 164, 169, 170, 179], "frequencies_at_zone_boundary_cm-1": {"A": [11, 11, 12, 12, 15, 15, 29, 29, 37, 45, 45, 47, 47, 64, 68, 77, 77, 86, 86, 101, 101, 102, 102, 108, 108, 110, 110, 115, 116, 152, 152, 161, 162, 169, 169, 179], "M": [34, 35, 47, 49, 54, 54, 62, 62, 64, 64, 68, 70, 72, 79, 79, 81, 83, 86, 86, 98, 100, 101, 101, 102, 103, 107, 107, 109, 110, 129, 131, 141, 141, 153, 154, 161], "L": [34, 35, 48, 48, 55, 55, 60, 62, 65, 66, 69, 69, 72, 77, 78, 83, 84, 84, 86, 98, 100, 100, 101, 102, 103, 106, 107, 110, 110, 129, 130, 141, 141, 153, 154, 161]}, "dispersion_cm-1": {"(ζ, 0, 0)": {"ζ = 0": [0, 0, 0, 16, 16, 24, 29, 29, 35, 46, 46, 47, 47, 65, 67, 75, 75, 89, 89, 102, 102, 102, 102, 110, 110, 110, 110, 112, 116, 152, 152, 152, 164, 169, 170, 179], "ζ = 1/4*": [30, 33, 38, 43, 46, 47, 50, 51, 51, 52, 64, 66, 67, 75, 77, 89, 91, 92, 93, 94, 97, 101, 101, 101, 102, 106, 109, 118, 122, 141, 143, 144, 147, 148, 151, 166], "ζ = 1/2": [34, 35, 47, 49, 54, 54, 62, 62, 64, 64, 68, 70, 72, 79, 79, 81, 83, 86, 86, 98, 100, 101, 101, 102, 103, 107, 107, 109, 110, 129, 131, 141, 141, 153, 154, 161]}, "(ζ, ζ, 0)": {"ζ = 0": [0, 0, 0, 16, 16, 24, 29, 29, 35, 46, 46, 47, 47, 65, 67, 75, 75, 89, 89, 102, 102, 102, 102, 110, 110, 110, 110, 112, 116, 152, 152, 152, 164, 169, 170, 179], "ζ = 1/3*": [48, 48, 49, 50, 57, 57, 65, 65, 68, 69, 82, 82, 84, 88, 88, 92, 92, 93, 95, 95, 95, 97, 100, 100, 100, 109, 109, 112, 112, 124, 125, 126, 126, 143, 146, 146], "ζ = 1/2": [34, 35, 47, 49, 54, 54, 62, 62, 64, 64, 68, 70, 72, 79, 79, 81, 83, 86, 86, 98, 100, 101, 101, 102, 103, 107, 107, 109, 110, 129, 131, 141, 141, 153, 154, 161]}, "(0, 0, ζ)": {"ζ = 0": [0, 0, 0, 16, 16, 24, 29, 29, 35, 46, 46, 47, 47, 65, 67, 75, 75, 89, 89, 102, 102, 102, 102, 110, 110, 110, 110, 112, 116, 152, 152, 152, 164, 169, 170, 179], "ζ = 1/4*": [7, 7, 8, 15, 15, 21, 29, 29, 36, 46, 46, 47, 47, 65, 68, 76, 76, 87, 87, 101, 101, 102, 102, 109, 109, 110, 110, 114, 116, 152, 152, 155, 164, 169, 170, 179], "ζ = 1/2": [11, 11, 12, 12, 15, 15, 29, 29, 37, 45, 45, 47, 47, 64, 68, 77, 77, 86, 86, 101, 101, 102, 102, 108, 108, 110, 110, 115, 116, 152, 152, 161, 162, 169, 169, 179]}}, "density_of_states": {"bin_width_cm-1": 10, "percent_of_modes": [0, 0, 1, 5, 8, 8, 9, 6, 8, 15, 13, 5, 3, 3, 8, 4, 2, 0]}, "mean_frequency_cm-1": 91, "mean_frequency_by_element_cm-1": {"Sb": 92, "Te": 89}, "debye_temperature_of_the_mean_frequency_K": 174, "widest_gap_cm-1": 0, "zero_point_energy_meV_per_atom": 16.9, "vibrational_free_energy_meV_per_atom": {"50 K": 15, "100 K": 7, "200 K": -25, "298 K": -70, "600 K": -249, "1000 K": -548}, "vibrational_entropy_J_per_K_mol_atoms": {"50 K": 9.5, "100 K": 22.3, "200 K": 38.2, "298 K": 47.9, "600 K": 65.2, "1000 K": 77.9}, "isochoric_heat_capacity_J_per_K_mol_atoms": {"50 K": 14.7, "100 K": 21.4, "200 K": 24.0, "298 K": 24.5, "600 K": 24.8, "1000 K": 24.9}, "isochoric_specific_heat_at_298_K_J_per_g_K": 0.196, "mean_on_site_force_constant_N_per_m": {"Sb": 74, "Te": 65}, "rms_displacement_along_one_axis_at_298_K_Å": {"Sb": 0.124, "Te": 0.107}, "rms_displacement_along_one_axis_at_0_K_Å": {"Sb": 0.044, "Te": 0.041}, "rms_displacement_by_axis_at_298_K_Å": {"Sb": {"c": 0.148, "perpendicular to c": 0.11}, "Te": {"c": 0.118, "perpendicular to c": 0.1}}}, "ground_state": {"method": "r²SCAN+rVV10", "program": "dft", "energy_above_hull_meV_per_atom": 2, "magnetic_order": "none"}, "notes_on_the_results": {"notes": ["The zone's boundary is listed only where a wave doubles the cell. The softest mode there has 54% of its kinetic energy on Sb and 46% on Te, and moves the atoms mostly perpendicular to c.", "The spectrum has no gap wider than 6 cm⁻¹.", "The displacements are rough, since they rest on long waves that slide layers, chains or molecules past one another.", "It's calculated as a metal, without LO–TO splitting, so if the real crystal has a gap, the top of each band of modes may be too low.", "The remaining notes are on the crystal's structure and ground state.", "Learned potentials relaxed some other structures of this formula and put them higher, and DFT didn't calculate them, so one may still be lower.", "The ground state's bands, in r²SCAN+rVV10, touch or overlap only slightly, and that functional can close a real gap."]}, "run_times": {"this_property": ["r²SCAN+rVV10 single point, 50 runs: from 12 s (12 atoms, 288 k-points) to 4.1 min (24 atoms, 324 k-points) on 16 vCPUs, summing to 94 min.", "phonopy, phonon spectrum and thermal properties from given force constants (12 atoms): 2 s on 4 vCPUs (AMD EPYC).", "phonopy, phonon density of states from given force constants (12 atoms): 2 s on 4 vCPUs (AMD EPYC).", "phonopy, phonon dispersion from given force constants (12 atoms): 2 s on 4 vCPUs (AMD EPYC).", "Together these used 25 vCPU-hours."]}}